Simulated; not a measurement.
{"formula": "NbCoRhIn", "space_group": "F-43m", "property": "plasma frequency and Fermi velocity", "method": {"name": "r²SCAN", "program": "The DFT code and BoltzTraP2 26.3.1", "known_error": "In our tests on 28 metals, its plasma frequencies missed the measured ones by 13% in the median and were mostly too high, most of all in the magnets Fe and FeSn, at 1.7 and 2.6 times the measured."}, "notes": ["BoltzTraP2 interpolated the bands from 120 irreducible k-points. The sums over the Fermi surface are at 300 K, without spin–orbit coupling. The plasma frequency is Drude's, unscreened. All electrons are taken to have one mean free path λ, which isn't calculated. Correlations that make electrons heavier are left out.", "These are the figures of the magnetic order that is given, and can change much with that order.", "The remaining notes are on the crystal's structure and ground state.", "r²SCAN can give a metal moments that are too large, or that the real one lacks, and can choose the wrong order."], "caution": "Some of these results are doubtful; see the notes after them.", "structure": {"cell": {"a": 6.295}, "sites": [["Nb", "4a", 0, 0, 0], ["Co", "4c", 0.25, 0.25, 0.25], ["Rh", "4d", 0.75, 0.75, 0.75], ["In", "4b", 0.5, 0.5, 0.5]], "relaxed_in": "r²SCAN", "starting_structure": "a calculated one from the Open Quantum Materials Database"}, "values": {"plasma_frequency_eV": 1.05, "rms_fermi_velocity_1e5_m_per_s": 2.14, "resistivity_times_mean_free_path_1e-16_ohm_m2": 99.3, "spin_polarisation_of_current_percent": 100}, "ground_state": {"method": "r²SCAN", "program": "dft", "energy_above_hull_meV_per_atom": 0, "magnetic_order": "ferromagnetic"}, "notes_on_the_results": {"notes": ["The mean plasma frequency is 1.05 eV for the majority spin and 0.00 eV for the minority spin, which add in squares. In these sums the two spins have 0.14 and 0.00 states per eV and atom. With one relaxation time, the current's spin polarisation is 100%, in favour of the majority spin.", "In this method it has few carriers, whose number rests on a slight overlap of the bands, so these figures are only rough."]}, "run_times": {"this_property": ["r²SCAN single point with band energies, 2 runs (4 atoms, 16×16×16 k-mesh, spin-polarised): 37 s (bands at 56 k-points) and 43 s (bands at 120 k-points) on 4 vCPUs (Intel Xeon).", "r²SCAN single point with band energies (4 atoms, 16×16×16 k-mesh, bands at 320 k-points, spin-polarised): 13 s on 16 vCPUs (AMD EPYC).", "BoltzTraP2, band interpolation and Boltzmann transport, 2 runs (4 atoms): 5 s (8 bands, 56 irreducible k-points) and 6 s (9 bands, 120 irreducible k-points) on 4 vCPUs (AMD EPYC).", "Together these used 9.5 vCPU-minutes."]}}